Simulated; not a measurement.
{"formula": "CsCeCdSe3", "space_group": "Cmcm", "property": "effective masses", "method": {"name": "r²SCAN+rVV10 without spin–orbit coupling or phonons, as the bare bands' conductivity masses, averaged over each edge's carriers at 300 K", "program": "The DFT code and BoltzTraP2 26.3.1"}, "notes": ["A carrier's mass is the harmonic mean over directions.", "The distance to the next band is the least at one k-point, among the states within 0.1 eV of the edge.", "The moments are held in their order, which a real crystal may have lost at 300 K. Another order, even of nearly the same energy, can halve or double a heavy mass.", "Values are capped at 50 mₑ. A heavier mass is only rough, and the interpolation's noise can make it far too light.", "The remaining notes are on the crystal's structure and ground state.", "r²SCAN leaves the 4f electron of trivalent Ce at the Fermi level, which can make an insulator a metal. A partly filled 4f shell has several states in r²SCAN, and a calculation can end in one that is up to 0.1 eV per atom above the lowest.", "r²SCAN+rVV10 can choose the wrong magnetic order, or give one to a crystal that really has none."], "caution": "Some of these results are doubtful; see the notes after them.", "structure": {"cell": {"a": 4.396, "b": 15.705, "c": 11.422}, "sites": [["Cs", "4c", 0, 0.2573, 0.25], ["Ce", "4a", 0, 0, 0], ["Cd", "4c", 0, 0.5404, 0.25], ["Se", "4c", 0, 0.9396, 0.25], ["Se", "8f", 0, 0.3761, 0.5527]], "relaxed_in": "r²SCAN+rVV10", "starting_structure": "a measured one from the Crystallography Open Database"}, "values": {"electron_mass_mₑ": 23, "electron_masses_by_direction_mₑ": {"along a": 12, "along c": 26, "along b": "over 50"}, "electron_density_of_states_mass_mₑ": 23, "effective_density_of_conduction_states_at_300_K_per_cm3": 2.8e+21, "distance_to_the_next_conduction_band_of_its_spin_eV": 0.0, "hole_mass_mₑ": "over 50", "hole_masses_by_direction_mₑ": {"along a": "over 50", "along c": "over 50", "along b": "over 50"}, "hole_density_of_states_mass_mₑ": 30, "effective_density_of_valence_states_at_300_K_per_cm3": 4.1e+21, "distance_to_the_next_valence_band_of_its_spin_eV": 0.0}, "ground_state": {"method": "r²SCAN+rVV10", "program": "dft", "energy_above_hull_meV_per_atom": 0, "magnetic_order": "antiferromagnetic"}, "notes_on_the_results": {"notes": ["Electrons: 12.0 mₑ along a, 25.6 along c and 130 along b, with a harmonic mean of 23.1. Their density-of-states mass, with all bands and valleys, is 23.4 mₑ. Two bands of one spin meet at the edge.", "Holes: 350 mₑ along a, 520 along c and 2800 along b, with a harmonic mean of 580. Their density-of-states mass, with all bands and valleys, is 29.9 mₑ. At the edge's own wavevector, the next band of its spin lies 0.01 eV lower. Among the states within 0.1 eV of the edge, that vertical distance falls to zero.", "The gap of these bands, 1.09 eV, is well under HSE06's, 3.11, so their edges may be other states than the real ones, or have other shapes.", "The conduction band may be cerium's 4f, which r²SCAN misplaces.", "The magnetic cell is twice as large as the crystal's primitive cell. That folds the bands, so the next band can be the same one, brought from another wavevector.", "The remaining notes are on the crystal's structure and ground state.", "Beside the open 4f shell of trivalent Ce, the gap in r²SCAN+rVV10 usually opens at the 4f levels, and one of this size was typically a third of HSE06's in our tests."], "on_the_method": {"known_error": "We have no test on magnets or on bands as narrow as its electrons' and holes', whose masses depend strongly on the functional, and whose real carriers often hop as small polarons."}}, "run_times": {"this_property": ["r²SCAN+rVV10 single point with band energies, 7 runs (24 atoms, 72 k-points, spin-polarised): from 2.2 min (bands at 1 k-point) to 9.7 min (bands at 320 k-points) on 16 vCPUs (AMD EPYC), summing to 36 min.", "BoltzTraP2, band interpolation and Boltzmann transport (24 atoms, 18 bands, 238 irreducible k-points): 9 s on 4 vCPUs (AMD EPYC).", "Together these used 9.6 vCPU-hours."]}}